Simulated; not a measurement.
{"series": "Ta adatoms on metals' fcc (110) faces", "what_changes": "the substrate's metal", "about": "These values are gathered from the members' own records, and the series may have further members that aren't given here. A pair of members is compared in the methods that have both. The methods disagree on it if two put it in opposite orders, each by more than any stated margin, and it's otherwise too close to tell if one is within that margin. Signs are counted likewise. A percentage is null where the mean size is within the margin. Agreement between methods doesn't show that they're right.", "quantities": [{"quantity": "adsorption energy, in eV", "methods_and_checks": ["Plane-wave PAW in the DFT code. Sites and paths were searched on a learned potential that was corrected to each member's first method, and were converged in every semilocal one, while any hybrid's values are single points. An adsorption energy is from the clean slab and the free atom, and is negative where the atom binds. Against 26 measured adsorption energies of metal atoms, nearly all on metals, r²SCAN+rVV10's median error is 26% (0.53 eV; always guessing the measured median gives 15%), and it binds too strongly in 21. That misses our mark of 10%."], "members": [{"member": "Al(110)", "note": "Its own record lists a doubt, and the adatom is only metastable on the surface. A rearranged structure has an adsorption energy of -7.75 eV in r²SCAN+rVV10.", "r²SCAN+rVV10": -6.138, "PBEsol": -6.895, "RPBE": -5.688}, {"member": "Cu(110)", "note": "Its own record lists a doubt, and the adatom is only metastable on the surface. A rearranged structure has an adsorption energy of -6.15 eV in r²SCAN+rVV10.", "r²SCAN+rVV10": -5.263, "PBEsol": -5.929, "RPBE": -4.44}, {"member": "Rh(110)", "note": "Its own record lists a doubt, and the adatom is only metastable on the surface. A rearranged structure has an adsorption energy of -10.21 eV in PBEsol.", "PBEsol": -9.478, "r²SCAN+rVV10": -8.755, "RPBE": -7.916}, {"member": "Ir(110)", "note": "Its own record lists a doubt.", "PBEsol": -9.884, "r²SCAN+rVV10": -9.363, "RPBE": -8.325}], "agreement": {"margin": 0.02, "all methods": {"on_each_member's_sign": {"agree": 4, "disagree": 0}, "on_each_pair's_order": {"agree": 6, "disagree": 0}}, "PBEsol against r²SCAN+rVV10": {"on_each_member's_sign": {"agree": 4, "disagree": 0}, "on_each_pair's_order": {"agree": 6, "disagree": 0}, "mean_difference": -0.667, "mean_absolute_difference_as_percent_of_the_mean_size": 9.0, "mean_absolute_difference_in_changes_between_members_as_percent_of_their_mean_size": 5.1}, "RPBE against r²SCAN+rVV10": {"on_each_member's_sign": {"agree": 4, "disagree": 0}, "on_each_pair's_order": {"agree": 6, "disagree": 0}, "mean_difference": 0.788, "mean_absolute_difference_as_percent_of_the_mean_size": 10.7, "mean_absolute_difference_in_changes_between_members_as_percent_of_their_mean_size": 11.9}}}, {"quantity": "barrier for hopping, in any other direction, in eV", "methods_and_checks": ["Plane-wave PAW in the DFT code. Sites and paths were searched on a learned potential that was corrected to each member's first method, and were converged in every semilocal one, while any hybrid's values are single points. A barrier for hopping is the highest saddle on the lowest route that was found from the adatom's lowest site to a copy of it, less that site's energy. On flat faces, mostly of metals, r²SCAN+rVV10's barriers have a median error of 26% against 87 measurements, which misses our mark of 20%."], "members": [{"member": "Cu(110)", "note": "Its own record lists a doubt, and the adatom is only metastable on the surface. A rearranged structure has an adsorption energy of -6.15 eV in r²SCAN+rVV10.", "r²SCAN+rVV10": 2.238, "PBEsol": 2.414, "RPBE": 2.02}, {"member": "Rh(110)", "note": "Its own record lists a doubt, and the adatom is only metastable on the surface. A rearranged structure has an adsorption energy of -10.21 eV in PBEsol.", "PBEsol": 2.183, "r²SCAN+rVV10": 2.175, "RPBE": 1.946}, {"member": "Ir(110)", "note": "Its own record lists a doubt.", "PBEsol": 2.186, "r²SCAN+rVV10": 2.204, "RPBE": 1.921}], "agreement": {"margin": 0.02, "all methods": {"on_each_member's_sign": {"agree": 3, "disagree": 0}, "on_each_pair's_order": {"agree": 2, "disagree": 1}}, "PBEsol against r²SCAN+rVV10": {"on_each_member's_sign": {"agree": 3, "disagree": 0}, "on_each_pair's_order": {"agree": 2, "disagree": 0, "too_close_to_tell": 1}, "mean_difference": 0.0553, "mean_absolute_difference_as_percent_of_the_mean_size": 3.1, "mean_absolute_difference_in_changes_between_members_as_percent_of_their_mean_size": 307.9}, "RPBE against r²SCAN+rVV10": {"on_each_member's_sign": {"agree": 3, "disagree": 0}, "on_each_pair's_order": {"agree": 2, "disagree": 1}, "mean_difference": -0.243, "mean_absolute_difference_as_percent_of_the_mean_size": 11.0, "mean_absolute_difference_in_changes_between_members_as_percent_of_their_mean_size": 103.2}}}, {"quantity": "barrier for exchange with a surface atom, in eV", "methods_and_checks": ["Plane-wave PAW in the DFT code. Sites and paths were searched on a learned potential that was corrected to each member's first method, and were converged in every semilocal one, while any hybrid's values are single points. In an exchange the adatom takes a surface atom's place, and that atom becomes the adatom. On flat faces, mostly of metals, r²SCAN+rVV10's barriers have a median error of 26% against 87 measurements, which misses our mark of 20%."], "members": [{"member": "Cu(110)", "note": "Its own record lists a doubt, and the adatom is only metastable on the surface. A rearranged structure has an adsorption energy of -6.15 eV in r²SCAN+rVV10.", "r²SCAN+rVV10": 0.123, "PBEsol": 0.066, "RPBE": 0.047}, {"member": "Rh(110)", "note": "Its own record lists a doubt, and the adatom is only metastable on the surface. A rearranged structure has an adsorption energy of -10.21 eV in PBEsol.", "PBEsol": 0.39, "r²SCAN+rVV10": 0.273, "RPBE": 0.3}, {"member": "Ir(110)", "note": "Its own record lists a doubt.", "PBEsol": 0.893, "r²SCAN+rVV10": 0.862, "RPBE": 0.791}], "agreement": {"margin": 0.02, "all methods": {"on_each_member's_sign": {"agree": 3, "disagree": 0}, "on_each_pair's_order": {"agree": 3, "disagree": 0}}, "PBEsol against r²SCAN+rVV10": {"on_each_member's_sign": {"agree": 3, "disagree": 0}, "on_each_pair's_order": {"agree": 3, "disagree": 0}, "mean_difference": 0.0303, "mean_absolute_difference_as_percent_of_the_mean_size": 16.3, "mean_absolute_difference_in_changes_between_members_as_percent_of_their_mean_size": 23.5}, "RPBE against r²SCAN+rVV10": {"on_each_member's_sign": {"agree": 3, "disagree": 0}, "on_each_pair's_order": {"agree": 3, "disagree": 0}, "mean_difference": -0.04, "mean_absolute_difference_as_percent_of_the_mean_size": 13.8, "mean_absolute_difference_in_changes_between_members_as_percent_of_their_mean_size": 13.9}}}, {"quantity": "barrier for hopping, in the easiest direction, in eV", "methods_and_checks": ["Plane-wave PAW in the DFT code. Sites and paths were searched on a learned potential that was corrected to each member's first method, and were converged in every semilocal one, while any hybrid's values are single points. A barrier for hopping is the highest saddle on the lowest route that was found from the adatom's lowest site to a copy of it, less that site's energy. On flat faces, mostly of metals, r²SCAN+rVV10's barriers have a median error of 26% against 87 measurements, which misses our mark of 20%."], "members": [{"member": "Rh(110)", "note": "Its own record lists a doubt, and the adatom is only metastable on the surface. A rearranged structure has an adsorption energy of -10.21 eV in PBEsol.", "PBEsol": 0.358, "r²SCAN+rVV10": 0.292, "RPBE": 0.309}, {"member": "Ir(110)", "note": "Its own record lists a doubt.", "PBEsol": 0.866, "r²SCAN+rVV10": 0.887, "RPBE": 0.799}], "agreement": {"margin": 0.02, "all methods": {"on_each_member's_sign": {"agree": 2, "disagree": 0}, "on_each_pair's_order": {"agree": 1, "disagree": 0}}, "r²SCAN+rVV10 against PBEsol": {"on_each_member's_sign": {"agree": 2, "disagree": 0}, "on_each_pair's_order": {"agree": 1, "disagree": 0}, "mean_difference": -0.0225, "mean_absolute_difference_as_percent_of_the_mean_size": 7.1, "mean_absolute_difference_in_changes_between_members_as_percent_of_their_mean_size": 17.1}, "RPBE against PBEsol": {"on_each_member's_sign": {"agree": 2, "disagree": 0}, "on_each_pair's_order": {"agree": 1, "disagree": 0}, "mean_difference": -0.058, "mean_absolute_difference_as_percent_of_the_mean_size": 9.5, "mean_absolute_difference_in_changes_between_members_as_percent_of_their_mean_size": 3.5}}}]}